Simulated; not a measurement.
{"formula": "GdAuOS", "space_group": "P222_1", "property": "altermagnetism and spin splitting", "method": {"name": "r²SCAN", "program": "dft", "known_error": "Its classing of a given order agreed with a second analysis for all 137 antiferromagnets in our tests, and r²SCAN overstated the largest splitting by 40% in the one metal that we set against photoemission (Yang et al., arXiv:2405.12575)."}, "notes": ["These values belong to the calculated collinear order, which may well not be the real one, and another order would have others.", "The remaining notes are on the crystal's structure and ground state.", "The gap in r²SCAN is typically 20 to 30% too narrow, by our tests.", "r²SCAN can choose the wrong magnetic order, or give one to a crystal that really has none."], "caution": "Some of these results are doubtful; see the notes after them.", "structure": {"cell": {"a": 5.689, "b": 10.81, "c": 5.686}, "sites": [["Gd", "2c", 0, 0.3987, 0.25], ["Gd", "2d", 0.5, 0.6015, 0.25], ["Au", "2a", 0.6886, 0, 0], ["Au", "2c", 0, 0.7806, 0.25], ["O", "2b", 0.2518, 0.5, 0], ["O", "2b", 0.7517, 0.5, 0], ["S", "4e", 0.2909, 0.2111, 0.4647]], "relaxed_in": "r²SCAN", "starting_structure": "a calculated one from the Open Quantum Materials Database"}, "values": {"is_altermagnet": true, "largest_spin_moment_within_a_sphere_μB": 6.85, "wave_type": "d", "mean_splitting_in_the_top_1_eV_of_filled_states_eV": 0.012, "mean_splitting_in_the_bottom_1_eV_of_empty_states_eV": 0.018, "largest_splitting_in_those_filled_states_eV": 0.048, "is_clearly_below_other_sorts_of_order": false, "best_other_order_less_best_altermagnet_meV_per_magnetic_atom": 0.0}, "ground_state": {"method": "r²SCAN", "program": "dft", "energy_above_hull_meV_per_atom": 84, "magnetic_order": "antiferromagnetic"}, "notes_on_the_results": {"notes": ["In the calculated order, spins are opposed in all of the Gd1–Gd1 pairs at 3.59 Å and in all of the Gd1–Gd2 pairs at 3.59 Å. An element's sites are numbered as they come in the structure. The real crystal's pattern can be another.", "It is an altermagnet, of d-wave type. No translation or inversion takes one spin's atoms to the other's, but a twofold rotation does. So the two spins' bands are split, with a sign that changes across two surfaces through Γ. Of the orders that were searched, the best that isn't an altermagnet lies within 0.5 meV per Gd of it, which is too close to rank. That compares the best order of each sort on the structure and k-points of the search's rougher runs, and so leaves out what each gains by relaxing. The two oppose about the same shares of the near pairs of spins, so a list of orders by those shares may show them as one. An order that alternates from cell to cell is no altermagnet. For each of the 7 distinct ways to double the cell, the one that is most like this order was also run, with no atom moved from this order's own relaxed structure. The lowest of those, which alternates across the (010) planes, lies within 0.5 meV per Gd of it, which is too close to rank. The energy that is given for the best other order counts the lowest of the doubled cells too.", "The splittings leave out spin–orbit coupling, and are between each band and the same band of the other spin at its k-point. A mean splitting is over a mesh of 251 k-points that is skewed to keep off the planes where symmetry allows no splitting. The largest splitting found in the top 1 eV of the filled states is 0.048 eV, between −0.69 and −0.64 eV from the valence top, at a point near k = (0.12, 0.35, 0.15). Bands are paired in order of energy, which understates a splitting where they cross. Here k is in the reciprocal axes of the conventional cell.", "The remaining notes are on the crystal's structure and ground state.", "The crystal's relaxation began in space group P2_1 with 16 atoms in the primitive cell, and ended within 0.03 Å of the higher symmetry of space group P222_1."]}, "run_times": {"this_property": ["r²SCAN single point with band energies (16 atoms, 120 k-points, bands at 125 k-points, spin-polarised): 1.9 min on 16 vCPUs (Intel Xeon).", "r²SCAN single point, 8 runs (spin-polarised): from 37 s (16 atoms, 64 k-points) to 3.4 min (32 atoms, 32 k-points) on 16 vCPUs (Intel Xeon), summing to 12 min.", "Together these used 3.8 vCPU-hours."]}}